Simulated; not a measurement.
{"formula": "Ba4OS3", "space_group": "Pmm2", "property": "orbital make-up of the electronic states", "method": {"name": "r²SCAN+rVV10, with Löwdin's projections of the states", "program": "our DFT code", "known_error": "In our tests on 61 crystals, our DFT code and VASP agreed within 0.05 eV on a centre and 1 point on a share nine times in ten, but another choice of orbitals often changes a share by 10 to 60% of itself, and typically moves a centre by 0.1 eV, or by 0.3 for an early metal's d and 0.7 for a metal's p."}, "notes": ["Our DFT code projects the states on free atoms' orbitals, made orthogonal by Löwdin's method, and our own script averages over energy, so counts and shares are approximate.", "A shell's centre is the mean energy of the middle 80% of its filled states, over all its element's atoms, and its marks are the means around their 10% and 90% points. Its count includes its share of the bonds, so a formally empty shell has one too.", "What a shell has below the lowest energy that is counted, as in the 2s bands of N, O and F, is left out, so its count can be short.", "Energies are from the valence-band top, and states are counted down to −12 eV, or −17 for Ba 5p. A shell may have gaps between its marks, so its centre is a mean and needn't be a level. Weight in a distant band can pull a mark far out, and the centre too.", "The shares of the highest filled and the lowest empty state are means over any states that are degenerate with them. Those within 0.3 eV can differ, since a flatter band nearby can outweigh that state.", "The rest of the states lies in shells that aren't named, such as most elements' outer s, or in no orbital, as between the atoms. Most metals' empty p shells aren't projected on, so their neighbours' counts and shares take in part of that weight.", "The empty d shell of Ba is projected on for the shares, and not for the counts.", "The d shell of Ba is wide enough to take in part of the neighbours' states, so its weight in the filled states can be too high.", "These states are calculated without spin–orbit coupling, which would split Ba 5p.", "The remaining notes are on the crystal's structure and ground state.", "The gap in r²SCAN+rVV10 is typically 20 to 30% too narrow, by our tests."], "values": {"filled_shells": {"Ba 5p": {"electrons_per_atom": 6.0, "centre_eV": -11.52, "lower_mark_eV": -12.3, "upper_mark_eV": -10.4}, "O 2p": {"electrons_per_atom": 5.4, "centre_eV": -0.69, "lower_mark_eV": -1.2, "upper_mark_eV": -0.4}, "S 3p": {"electrons_per_atom": 5.5, "centre_eV": -0.88, "lower_mark_eV": -1.6, "upper_mark_eV": -0.3}}, "shares_within_0.3_eV_of_the_valence_band_top_percent": {"S 3p": 74, "O 2p": 14, "Ba 5d": 8, "the rest": 4}, "shares_within_0.3_eV_of_the_conduction_band_bottom_percent": {"Ba 5d": 94, "S 3p": 2, "O 2p": 1, "the rest": 3}, "shares_of_the_highest_filled_state_percent": {"S 3p": 78, "O 2p": 16, "Ba 5d": 3, "the rest": 3}, "shares_of_the_lowest_empty_state_percent": {"Ba 5d": 98, "the rest": 2}}, "structure": {"cell": {"a": 4.336, "b": 8.769, "c": 6.343}, "sites": [["Ba", "1a", 0, 0, 0], ["Ba", "1b", 0, 0.5, 0.0538], ["Ba", "2h", 0.5, 0.2233, 0.5493], ["O", "1a", 0, 0, 0.603], ["S", "1b", 0, 0.5, 0.5554], ["S", "2h", 0.5, 0.2456, 0.0562]], "relaxed_in": "r²SCAN+rVV10", "starting_structure": "a calculated one from the Open Quantum Materials Database"}, "ground_state": {"method": "r²SCAN+rVV10", "program": "our DFT code", "energy_above_hull_meV_per_atom": 87, "magnetic_order": "none"}, "notes_on_the_results": {"notes": ["The highest energy at which Ba 5p holds most of the states is −10.96 eV, and the next band begins 0.05 eV above that.", "The remaining notes are on the crystal's structure and ground state.", "The crystal's relaxation began in space group Pm with 8 atoms in the primitive cell, and ended within 0.03 Å of the higher symmetry of space group Pmm2."]}, "run_times": {"this_property": ["Our DFT code, r²SCAN+rVV10 single point with density of states, 2 runs (8 atoms, 72 k-points, 819-point k-mesh for the density of states): 24 to 25 s each on 16 vCPUs (AMD EPYC).", "Of these, the runs added for the analysis of the shells (methods run: r²SCAN+rVV10) used 6.4 vCPU-minutes.", "Of these, the runs added for the analysis of the band edges (methods run: r²SCAN+rVV10) used 6.7 vCPU-minutes.", "A calculation may also rest on runs that weren't added for it."]}}